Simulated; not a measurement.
{"formula": "MoFeNi6", "space_group": "P4/mmm", "property": "plasma frequency and Fermi velocity", "method": {"name": "r²SCAN", "program": "The DFT code and BoltzTraP2 26.3.1", "known_error": "In our tests on 28 metals, its plasma frequencies missed the measured ones by 13% in the median and were mostly too high, most of all in the magnets Fe and FeSn, at 1.7 and 2.6 times the measured."}, "notes": ["BoltzTraP2 interpolated the bands from 216 irreducible k-points. The sums over the Fermi surface are at 300 K, without spin–orbit coupling. The plasma frequency is Drude's, unscreened. All electrons are taken to have one mean free path λ, which isn't calculated. Correlations that make electrons heavier are left out.", "These are the figures of the magnetic order that is given, and can change much with that order.", "The remaining notes are on the crystal's structure and ground state.", "r²SCAN puts the magnetic metals Cr, Fe and Co too low in energy beside many of their compounds, so one that has been made can seem unstable, most of all where that element is among its competing phases.", "r²SCAN can give a metal moments that are too large, or that the real one lacks, and can choose the wrong order."], "values": {"plasma_frequency_eV": 2.8, "rms_fermi_velocity_1e5_m_per_s": 2.12, "resistivity_times_mean_free_path_1e-16_ohm_m2": 15.1, "lowest_plasma_frequency_eV": 2.71, "highest_plasma_frequency_eV": 2.85, "resistivity_times_mean_free_path_along_best_axis_1e-16_ohm_m2": 14.3, "resistivity_times_mean_free_path_along_worst_axis_1e-16_ohm_m2": 16.8, "spin_polarisation_of_current_percent": 45}, "structure": {"cell": {"a": 3.555, "c": 7.121}, "sites": [["Mo", "1a", 0, 0, 0], ["Fe", "1b", 0, 0, 0.5], ["Ni", "1c", 0.5, 0.5, 0], ["Ni", "1d", 0.5, 0.5, 0.5], ["Ni", "4i", 0, 0.5, 0.2537]], "relaxed_in": "r²SCAN", "starting_structure": "a calculated one from the Alexandria database"}, "ground_state": {"method": "r²SCAN", "program": "dft", "energy_above_hull_meV_per_atom": 74, "magnetic_order": "ferromagnetic"}, "notes_on_the_results": {"notes": ["The plasma frequency is 2.85 eV in the ab plane and 2.71 along c, with a root mean square of 2.80.", "The resistivity times λ is 14.3 × 10⁻¹⁶ Ω m² in the ab plane and 16.8 along c, with a harmonic mean of 15.1.", "The mean plasma frequency is 2.39 eV for the majority spin and 1.47 eV for the minority spin, which add in squares. In these sums the two spins have 0.52 and 0.23 states per eV and atom, with root-mean-square velocities of 2.18 and 2.00 × 10⁵ m/s. With one relaxation time, the current's spin polarisation is 45%, in favour of the majority spin."]}, "run_times": {"this_property": ["r²SCAN single point with band energies, 3 runs (8 atoms, 968 k-points, spin-polarised): from 8 s (bands at 90 k-points) to 16 s (bands at 216 k-points) on 16 vCPUs (AMD EPYC), summing to 38 s.", "BoltzTraP2, band interpolation and Boltzmann transport, 2 runs (8 atoms, 16 bands): 8 s (90 irreducible k-points) and 9 s (216 irreducible k-points) on 4 vCPUs (AMD EPYC).", "Together these used 11 vCPU-minutes."]}}